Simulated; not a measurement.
{"formula": "Mg3CdTe4", "space_group": "P-43m", "property": "a dopant's or impurity's charge states, levels and formation energy", "of": {"defect": "Er on Mg's site"}, "series": ["Guests on Mg's site in Mg3CdTe4 (P-43m)", "Er on Mg's site in different crystals"], "results": {"r²SCAN+rVV10": {"method": {"name": "r²SCAN+rVV10 supercell at one k-point, searched from several starting structures in PBEsol, corrected for its size, and set against HSE06's band edges, with the energies of the states that are stable or nearly so from a larger supercell of 96 atoms, with the 4f electrons of Er held in the core, as many as Er³⁺ has", "program": "VASP 6.6.1 for the supercells and the alignment of the band edges, and our DFT code for the host's permittivities, gap in HSE06 and competing phases, with our own scripts for the search, the relaxations and the size correction", "known_error": "As it's run here, 16 levels of single donors were 0.12 eV from measured ones on average, or 39% of their mean depth. It gave no value for 4 more, which may be the harder ones. The tests of the method as it's run here weren't blind: the calculation, and our rules for which values count, were refined after results on those cases had been seen, though nothing was fitted to them. With earlier builds and no larger supercell, a blind test missed our pass mark on 20 donors, whose depths were 0.15 eV from measured ones on average (75% of the mean depth). Any level at which the 4f shell of Er gains or loses an electron is missing, and so is any charge that needs one. Formation energies were checked only for 8 interstitial 3d metals in Si, and were 0.43 eV (16%) from measured ones on average, and mostly too low.", "formation_energies": "They are VASP's, all raised by 0.02 eV, which is our DFT code's difference from it on single points at a charge of +1, each with its own elements. That is because VASP's PAW files here are lighter."}, "values": {"host_band_gap_in_HSE06_eV": 2.75, "stable_charges": [1, -1], "transition_levels": [{"charges": "+1/-1", "above_valence_band_eV": 2.5, "below_conduction_band_eV": 0.26}], "formation_energy_with_fermi_level_at_valence_band_top_eV": {"+1": -1.95, "-1": 3.05, "-2": 6.41, "-3": 9.24}, "formation_energy_with_fermi_level_in_mid_gap_eV": -0.57, "growth_for_these_energies": {"chemical_potentials_from_elements_at_0_K_eV": {"Er": 0.0, "Mg": 0.0}}}, "bader_charges": {"method": "Bader's partition of r²SCAN+rVV10's density in our DFT code, on VASP's structures and spins, in units of e. They are usually much smaller than formal charges.", "by_the_cell's_charge": {"+1": {"guest": 1.77, "atom_that_it_replaces": 1.6, "nearest_neighbours": [{"element": "Te", "count": 4, "mean_charge": -1.26, "in_the_perfect_crystal": -1.36}]}, "−1": {"guest": 1.71, "atom_that_it_replaces": 1.6, "nearest_neighbours": [{"element": "Cd", "count": 1, "mean_charge": -0.2, "in_the_perfect_crystal": 0.62}, {"element": "Te", "count": 4, "mean_charge": -1.31, "in_the_perfect_crystal": -1.36}]}}}, "second_code": {"method": "Our DFT code repeated the stable states in r²SCAN+rVV10 as single points on VASP's structures and spins, with its own PAW files and its own energies of the elements. It then searched each for a lower electronic state, with the spin free and the atoms held. The structures, the band edges, any change in a larger supercell and any hydrogen-like estimate are taken from the first calculation, so those aren't checked.", "levels_above_valence_band": {"(+1/−1)": {"VASP_eV": 2.5, "dft_eV": 2.51, "difference_as_percent_of_the_gap": 0.4}}, "formation_energy_from_the_elements_in_mid_gap": {"VASP_eV": -0.59, "dft_eV": -0.57, "difference_as_percent": 2.7}, "search_by_charge": {"+1": "It found no state more than 0.05 eV lower.", "−1": "It found no state more than 0.05 eV lower."}}, "g0w0": {"method": "Our DFT code ran G₀W₀ from r²SCAN, without spin–orbit coupling, on the host's own cell, with a k-mesh of 3×3×3, and on the defect's closed shells, with the supercell's 48 sites and one k-point. A closed shell's quasiparticle gives the level with the atoms held, and our own code corrects that for the cell's size, taking its charge as a point. VASP's energy of the relaxation that follows is added where an electron leaves, and subtracted where one arrives. A level that takes several electrons at once is the mean of its steps. These levels weren't converged in the cell's size or checked against measurements, and a d or f level can depend strongly on the functional from which G₀W₀ starts.", "host's_gap_eV": 3.29, "levels": {"(+1/−1)": {"r²SCAN+rVV10's_level_as_percent_of_HSE06's_gap": 91, "G₀W₀'s_level_above_its_valence_band_eV": 2.86, "as_percent_of_its_gap": 87, "steps": [{"from_charge": 1, "to_charge": 0, "G₀W₀'s_level_with_the_atoms_held_eV": 3.49, "r²SCAN+rVV10's_relaxation_energy_eV": 0.31}, {"from_charge": -1, "to_charge": 0, "G₀W₀'s_level_with_the_atoms_held_eV": 1.96, "r²SCAN+rVV10's_relaxation_energy_eV": 0.59, "change_in_a_larger_supercell_eV": -0.01}]}}}}, "HSE06": {"method": {"name": "HSE06 supercell at one k-point, with the atoms relaxed from where r²SCAN+rVV10 left them after a search in PBEsol, and corrected for its size, with r²SCAN+rVV10's changes of energy in a larger supercell of 96 atoms, with the 4f electrons of Er held in the core, as many as Er³⁺ has", "program": "Our DFT code, after the semilocal runs in VASP 6.6.1, with our own scripts for the search, the relaxations and the size correction", "known_error": "As it's run here, 19 levels of single donors were 0.10 eV from measured ones on average, or 32% of their mean depth. It gave no value for 1 more, which may be the harder ones. The tests of the method as it's run here weren't blind: the calculation, and our rules for which values count, were refined after results on those cases had been seen, though nothing was fitted to them. With an earlier build of VASP, no larger supercell and the atoms held, a blind test missed our pass mark on 20 donors, whose depths were 0.13 eV from measured ones on average (59% of the mean depth). Any level at which the 4f shell of Er gains or loses an electron is missing, and so is any charge that needs one."}, "values": {"host_band_gap_eV": 2.75, "stable_charges": [1, -1], "transition_levels": [{"charges": "+1/-1", "above_valence_band_eV": 2.54, "below_conduction_band_eV": 0.22}]}}, "DD-RSH-CAM": {"method": {"name": "DD-RSH-CAM supercell at one k-point, with the atoms relaxed from where r²SCAN+rVV10 left them after a search in PBEsol, and corrected for its size, with r²SCAN+rVV10's changes of energy in a larger supercell of 96 atoms, with the 4f electrons of Er held in the core, as many as Er³⁺ has", "program": "Our DFT code, after the semilocal runs in VASP 6.6.1, with our own scripts for the search, the relaxations and the size correction", "known_error": "As it's run here, 20 levels of single donors were 0.15 eV from measured ones on average, or 50% of their mean depth, and mostly too deep. The tests of the method as it's run here weren't blind: the calculation, and our rules for which values count, were refined after results on those cases had been seen, though nothing was fitted to them. With an earlier build of VASP, no larger supercell and the atoms held, a blind test missed our pass mark on 17 donors, whose depths were 0.19 eV from measured ones on average (79% of the mean depth). Any level at which the 4f shell of Er gains or loses an electron is missing, and so is any charge that needs one."}, "values": {"host_band_gap_eV": 3.35, "stable_charges": [1, -1], "transition_levels": [{"charges": "+1/-1", "above_valence_band_eV": 2.92, "below_conduction_band_eV": 0.43}]}}}, "formation_energy_from_the_elements_in_mid_gap": {"about": "The guest comes from its element at 0 K, and any atom that it replaces returns to its own, so no compound limits their chemical potentials. The Fermi level is in the middle of HSE06's gap, and each method has its own lowest charge there. The elements have r²SCAN's structures and magnetic orders in each method, but for weak moments and moves worth under 0.05 eV, and any change that r²SCAN found in a larger supercell is added in each. Unless it's noted otherwise, the r²SCAN and rev-vdW-DF2 values are VASP's, shifted by our DFT code's difference from it on single points in r²SCAN. The HSE06 value comes from the same code and supercells as its levels, with no dispersion forces. The rev-vdW-DF2 value comes from single points in VASP on r²SCAN's structures and spins, at each charge within 0.5 eV of the lowest in r²SCAN. HSE06's and rev-vdW-DF2's formation energies haven't been checked against measurements. The 4f electrons of Er are held in the core, in the metal too, which may move all these values alike by some tenths of an eV.", "r²SCAN+rVV10": {"program": "VASP, shifted towards our DFT code", "charge": 1, "energy_eV": -0.57}, "HSE06": {"program": "our DFT code", "charge": 1, "energy_eV": -0.61, "by_charge_with_fermi_level_at_valence_band_top_eV": {"+1": -1.98, "−1": 3.09}}, "rev-vdW-DF2": {"program": "VASP, shifted towards our DFT code", "charge": 1, "energy_eV": -0.28}, "agreement": {"on_the_sign": "they agree", "spread_eV": 0.33, "spread_as_percent_of_the_mean_size": 68}}, "explaining_quantities": {"about": "These are for the first supercell, and the charges that came out stable, except those whose energy is only an estimate. Each functional relaxes from the last one's structure, and stops once it's predicted to gain under 8 meV more (16 in r²SCAN, after its first step), so distances may be a few hundredths of an Å off its own minimum, or still the last one's. One k-point can split bonds that should be equal, by as much as 6% for a soft centre in a narrow gap, and so a splitting of that size doesn't show a real distortion. A guest's move off its site may be false too. Orbitals are Kohn–Sham ones at the supercell's one k-point, which misses the band edges, and count from that functional's own valence-band top with no correction for the cell's charge, so they aren't transition levels. The nearest atoms needn't all be bonded.", "host_band_edges_on_r²SCAN+rVV10's_structure_with_the_mean_potentials_aligned": {"r²SCAN+rVV10": {"valence_band_top_eV": 0.0, "conduction_band_bottom_eV": 2.4}, "HSE06": {"valence_band_top_eV": -0.29, "conduction_band_bottom_eV": 2.46}}, "host_static_permittivity_in_r²SCAN_principal_values": [7.9, 7.9, 7.9], "r²SCAN+rVV10": {"moments_and_shares": "within VASP's atomic spheres", "nearest_atoms_of_the_replaced_atom_Å": {"Te": [2.79, 2.78, 2.79, 2.79]}, "by_charge": {"+1": {"no_atom_moved_in_this_functional": true, "nearest_atoms_Å": {"Te": [2.9, 2.9, 2.9, 2.9]}, "guest_off_its_site_Å": 0.01, "largest_move_of_a_host_atom_Å": 0.12, "the_cell's_moment_μB": 0, "highest_filled_orbital": {"eV": -0.36, "percent_on_the_guest": 1}, "lowest_empty_orbital": {"eV": 2.74, "percent_on_the_guest": 62}}, "-1": {"nearest_atoms_Å": {"Te": [2.94, 2.95, 2.95, 3.09], "Cd": [2.99]}, "guest_off_its_site_Å": 0.36, "the_cell's_moment_μB": 0, "highest_filled_orbital": {"eV": 1.43, "percent_on_the_guest": 24}, "lowest_empty_orbital": {"eV": 3.01, "percent_on_the_guest": 34}}}}, "HSE06": {"moments_and_shares": "Hirshfeld's and Voronoi's, in our DFT code", "nearest_atoms_of_the_replaced_atom_Å": {"Te": [2.79, 2.78, 2.79, 2.79]}, "by_charge": {"+1": {"nearest_atoms_Å": {"Te": [2.92, 2.92, 2.92, 2.92]}, "guest_off_its_site_Å": 0.01, "largest_move_of_a_host_atom_Å": 0.14, "the_cell's_moment_μB": 0, "highest_filled_orbital": {"eV": -0.38, "percent_on_the_guest": 0}, "lowest_empty_orbital": {"eV": 3.23, "percent_on_the_guest": 41}}, "-1": {"nearest_atoms_Å": {"Te": [2.94, 2.94, 2.95, 3.08], "Cd": [3.02]}, "guest_off_its_site_Å": 0.35, "largest_move_of_a_host_atom_Å": 1.76, "the_cell's_moment_μB": 0, "highest_filled_orbital": {"eV": 1.59, "percent_on_the_guest": 12}, "lowest_empty_orbital": {"eV": 3.47, "percent_on_the_guest": 18}}}}, "DD-RSH-CAM": {"moments_and_shares": "Hirshfeld's and Voronoi's, in our DFT code", "nearest_atoms_of_the_replaced_atom_Å": {"Te": [2.78, 2.78, 2.78, 2.78]}, "by_charge": {"+1": {"nearest_atoms_Å": {"Te": [2.93, 2.93, 2.93, 2.93]}, "guest_off_its_site_Å": 0.01, "largest_move_of_a_host_atom_Å": 0.15, "the_cell's_moment_μB": 0, "highest_filled_orbital": {"eV": -0.39, "percent_on_the_guest": 0}, "lowest_empty_orbital": {"eV": 3.82, "percent_on_the_guest": 41}}, "-1": {"nearest_atoms_Å": {"Te": [2.96, 2.96, 2.97, 3.09], "Cd": [3.06]}, "guest_off_its_site_Å": 0.34, "largest_move_of_a_host_atom_Å": 1.73, "the_cell's_moment_μB": 0, "highest_filled_orbital": {"eV": 1.74, "percent_on_the_guest": 12}, "lowest_empty_orbital": {"eV": 4.08, "percent_on_the_guest": 20}}}}}, "structure": {"host": {"relaxed_in": "r²SCAN+rVV10", "relaxed_by": "our DFT code", "cell": {"a": 6.458}, "sites": [["Mg", "3c", 0, 0.5, 0.5], ["Cd", "1a", 0, 0, 0], ["Te", "4e", 0.2529, 0.2529, 0.2529]], "starting_structure": "an ordered model of a disordered alloy, made by putting other elements into a structure from the Materials Project or the Crystallography Open Database and relaxing it with the learned potential PET-OMat"}, "defect_in_r²SCAN+rVV10": {"supercell_vectors_Å": [[6.458, -6.458, 6.458], [6.458, -6.458, -6.458], [6.458, 12.917, 0.0]], "the_16_nearest_atoms_from_the_guest_by_charge_Å": {"+1": [["Te", 1.71, 1.65, 1.66], ["Te", -1.69, -1.68, 1.65], ["Te", -1.69, 1.66, -1.67], ["Te", 1.68, -1.67, -1.67], ["Mg", -3.28, 3.25, 0.02], ["Mg", -3.27, -0.04, -3.27], ["Mg", 3.27, 0.02, -3.27], ["Mg", 3.27, -3.27, 0.02], ["Mg", -3.28, 0.0, 3.27], ["Mg", 3.29, 3.26, -0.03], ["Cd", -0.03, 3.27, 3.28], ["Mg", 3.29, -0.03, 3.27], ["Mg", -3.28, -3.29, -0.03], ["Cd", 0.06, 3.28, -3.29], ["Cd", 0.03, -3.31, 3.28], ["Cd", -0.05, -3.3, -3.29]], "-1": [["Te", -2.12, 1.43, -1.45], ["Te", 1.52, 1.44, 2.08], ["Te", 1.54, -2.05, -1.46], ["Cd", 0.85, 2.01, -2.04], ["Te", -1.83, -1.77, 1.75], ["Mg", 2.83, 2.92, 0.06], ["Mg", 2.9, -0.1, -2.99], ["Cd", -0.29, -3.49, -3.07], ["Mg", -3.51, 3.06, 0.26], ["Mg", 3.15, -3.46, 0.34], ["Mg", 3.17, -0.37, 3.44], ["Mg", -3.56, -0.24, -3.06], ["Cd", -0.28, 3.1, 3.54], ["Cd", -0.21, -3.45, 3.39], ["Mg", -3.46, -0.2, 3.39], ["Mg", -3.48, -3.4, 0.19]]}}}, "notes": {"on all the methods": ["Charges from +1 to −3 were calculated, in a supercell of 48 atoms whose images lie 11.2 Å apart. There, at one mean-value k-point, away from Γ, VASP relaxed 59 defect structures with PBEsol, and then, with r²SCAN+rVV10, the best at each charge that the defect held. A relaxation stops, often at its first step in the second functional, once it is predicted to gain under 4 meV more in the first or 8 meV in the second (16 after its first step), and that gain is counted. One that runs out of steps may have up to 50 meV left. The size correction (after Kumagai and Oba) uses a static permittivity of 7.9. Of the structures in PBEsol, 28 began from random distortions, at charges of +1, 0 and −1. Where PBEsol left other forms near the best there, the lowest few were relaxed in r²SCAN+rVV10 too. Last, nine in PBEsol began from the best structure of a nearby charge. That stage found no clearly lower state that is counted.", "The 4f electrons of Er are held in the core, so any band edge, level or trapping that they would bring is left out.", "This Er has its usual valence at a charge of +1, so at −1 the last electrons may be trapped on the host's atoms beside it.", "Only the nearest neighbours are listed, so longer bonds may be left out.", "Every value leaves out spin–orbit coupling, which in r²SCAN+rVV10 narrows the host's gap by 0.26 eV (11%).", "The host was relaxed with its symmetry kept. On a coarser k-mesh that both codes took, VASP's gap with the supercell's PAW files differs from our DFT code's in HSE06 by −0.081 eV (−3.0%), and in DD-RSH-CAM by −0.085 eV (−2.5%). The conduction-band bottom is set by our DFT code's gap, so depths below it from VASP's cells would change by as much against VASP's own.", "DD-RSH-CAM's share of exact exchange comes from the electronic permittivity in r²SCAN, and wasn't made self-consistent. Fitted to the screening in the random-phase approximation on r²SCAN's bands, its inverse range is 1.11 Å⁻¹.", "The search can still miss a lower structure. In 91 settled defects of a random sample, twelve further random starting structures at each charge that they held lowered the least energy at some Fermi level by over 0.1 eV in 11, in r²SCAN's first supercell. The median of those falls was 0.4 eV (17% of the gap), and the largest 1.9 eV. Counting unstable charges too, 27 of 424 states fell by over 0.1 eV. This record's values include no such further random structures.", "To scale any error here, 0.1 eV is 3.6% of this crystal's gap in HSE06. The tests and other runs of ours that the methods' notes cite mostly used earlier builds of the programs."], "on r²SCAN+rVV10": ["Aligned by the mean electrostatic potential, HSE06's valence-band top lies 0.29 eV below r²SCAN+rVV10's, and its conduction-band bottom 0.06 eV above r²SCAN+rVV10's, whose gap is 2.40 eV with the supercell's settings. Unless it is said below, a deep level stays put while those edges move, so its depth changes by that edge's shift.", "With r²SCAN+rVV10, VASP also relaxed the states that are stable or nearly so in a larger supercell, of 96 atoms whose images lie 15.8 Å apart, and corrected them likewise. That changed their energies by −0.02 eV at +1, −0.02 eV at 0, −0.05 eV at 0 with the electron trapped and −0.03 eV at −1. The results include those changes, while the structures are the first cell's. Any other charge takes the change of the nearest one that was repeated without a trapped carrier. Counting from the valence-band top, the first cell alone gave (+1/−1) at 2.50 eV.", "The level (+1/−1) takes more than one electron at once (negative U), and there the charge 0 lies 0.12 eV higher with its electron self-trapped (and its self-interaction taken out).", "At a charge of +1, it has 4 Te at 2.90 Å, where Mg had 4 Te at 2.79 Å. At a charge of −1, it has 4 Te at 2.94 to 3.09 Å and 1 Cd at 2.99 Å, where Mg had 4 Te at 2.79 Å, and lies 0.4 Å off the site, and one Cd atom has moved 1.8 Å towards the defect's site.", "At a charge of −3 it or the atoms near it can rearrange, but the best such structure that was found misses being stable by 0.69 eV where it comes nearest: it has 4 Te at 2.97 to 3.11 Å and 2 Cd at 3.02 Å, where Mg had 4 Te at 2.79 Å, and lies 0.4 Å off the site, and 2 Cd atoms have moved 1.8 Å towards the defect's site.", "These further numbers aren't settled. The distortion that traps the electron costs 0.14 eV, so that its light would peak at 2.48 eV.", "With the Fermi level at the valence-band top, the formation energy is 0.67 eV at a charge of 0. By these runs that charge is never stable.", "HSE06 often makes so wide a gap too narrow, by a few tenths of an eV or, in the widest, by over 2 eV, so levels may lie further from one edge or both than is given, and one just inside the true gap may be missed. The edges' error also passes into the formation energies of charged states, and of those with a shallow or localised carrier.", "The formation energies count from the elements at 0 K, and not from a real growth, since a compound that limits that is held out so that predictions can be checked on it. So they don't tell how readily the defect forms, and may be below zero."], "on HSE06": ["Our DFT code then relaxed the perfect cell and six of the defect's structures in HSE06, on the same lattice but without dispersion forces. The perfect cell's atoms hardly moved. The valence-band top and the gap of 2.75 eV are HSE06's by our DFT code for the crystal's own cell, whose atoms were relaxed likewise, but on a k-mesh and with its symmetry kept. That hardly changed the gap.", "At each structure's end our DFT code searched for a lower electronic state, with the net spin free. The atoms were held in that search, so it can miss a state that is lower only once they have moved. For the states that count it found none more than 0.03 eV lower.", "With r²SCAN+rVV10, VASP also relaxed the states that are stable or nearly so in a larger supercell, of 96 atoms whose images lie 15.8 Å apart, and corrected them likewise. That changed their energies by −0.02 eV at +1, −0.05 eV at 0 and −0.03 eV at −1. HSE06 wasn't run in that cell, and its energies at those charges are given the same changes. Any other charge takes the change of the nearest one that was repeated without a trapped carrier. Where its own electron is spread and not trapped, that state takes the change of the one without it.", "As the Fermi level rises through the gap, the defect's charge goes from +1 to −1. (+1/−1) lies 2.54 eV above the valence-band top and 0.22 eV below the conduction-band bottom. It takes more than one electron at once (negative U), and there the charge 0 lies 0.17 eV higher by a hydrogen-like estimate.", "Counting from the valence-band top, the study from r²SCAN+rVV10's energies, in the same gap, has (+1/−1) at 2.50 eV.", "At a charge of +1, it has 4 Te at 2.92 Å, where Mg had 4 Te at 2.79 Å. At a charge of −1, it has 4 Te at 2.94 to 3.08 Å and 1 Cd at 3.02 Å, where Mg had 4 Te at 2.79 Å, and lies 0.3 Å off the site, and one Cd atom has moved 1.8 Å towards the defect's site.", "At a charge of −3 it can rearrange, but the best such structure that was found misses being stable by 0.80 eV where it comes nearest: it has 4 Te at 2.97 to 3.09 Å and 2 Cd at 3.05 Å, where Mg had 4 Te at 2.79 Å, and lies 0.4 Å off the site, and 2 Cd atoms have moved 1.7 to 1.8 Å towards the defect's site.", "The defect's own relaxation in HSE06 gained 0.01 eV at +1, 0.00 eV at 0, 0.01 eV at −1, 0.01 eV at −2 and 0.01 eV at −3.", "HSE06 often makes so wide a gap too narrow, by a few tenths of an eV or, in the widest, by over 2 eV, so levels may lie further from one edge or both than is given, and one just inside the true gap may be missed."], "on DD-RSH-CAM": ["Our DFT code then relaxed the perfect cell and six of the defect's structures in DD-RSH-CAM, on the same lattice but without dispersion forces. The perfect cell's atoms moved by up to 0.01 Å, which gained 0.00 eV, and the defect's structures were given the same moves beforehand. The valence-band top and the gap of 3.36 eV are DD-RSH-CAM's by our DFT code for the crystal's own cell, whose atoms were relaxed likewise, but on a k-mesh and with its symmetry kept. That narrowed the gap by 0.01 eV. DD-RSH-CAM's share of exact exchange falls from 100% at short range to 18% at long range, which is the inverse of the crystal's electronic permittivity, and is half way between at 0.4 Å.", "At each structure's end our DFT code searched for a lower electronic state, with the net spin free. The atoms were held in that search, so it can miss a state that is lower only once they have moved. For the states that count it found none more than 0.03 eV lower.", "With r²SCAN+rVV10, VASP also relaxed the states that are stable or nearly so in a larger supercell, of 96 atoms whose images lie 15.8 Å apart, and corrected them likewise. That changed their energies by −0.02 eV at +1, −0.05 eV at 0 and −0.03 eV at −1. DD-RSH-CAM wasn't run in that cell, and its energies at those charges are given the same changes. Any other charge takes the change of the nearest one that was repeated without a trapped carrier. Where its own electron is spread and not trapped, that state takes the change of the one without it.", "As the Fermi level rises through the gap, the defect's charge goes from +1 to −1. (+1/−1) lies 2.92 eV above the valence-band top and 0.43 eV below the conduction-band bottom. It takes more than one electron at once (negative U), and there the charge 0 lies 0.19 eV higher.", "Counting from the valence-band top, the study from r²SCAN+rVV10's energies, in HSE06's gap of 2.8 eV, has (+1/−1) at 2.50 eV. That puts (+1/−1) 0.26 eV below HSE06's conduction-band bottom.", "At a charge of +1, it has 4 Te at 2.93 Å, where Mg had 4 Te at 2.78 Å. At a charge of −1, it has 4 Te at 2.96 to 3.09 Å and 1 Cd at 3.06 Å, where Mg had 4 Te at 2.78 Å, and lies 0.3 Å off the site, and one Cd atom has moved 1.7 Å towards the defect's site.", "At a charge of −3 it can rearrange, but the best such structure that was found misses being stable by 0.37 eV where it comes nearest: it has 4 Te at 2.99 to 3.10 Å and 2 Cd at 3.09 Å, where Mg had 4 Te at 2.78 Å, and lies 0.4 Å off the site, and 2 Cd atoms have moved 1.7 Å towards the defect's site.", "The defect's own relaxation in DD-RSH-CAM gained 0.02 eV at +1, 0.01 eV at 0, 0.02 eV at −1, 0.03 eV at −2 and 0.03 eV at −3.", "The following capture's numbers are only for information, and aren't settled, since one of its two states isn't counted as stable. At a charge of −1 the defect can capture a hole from the valence-band top, which frees 2.74 eV. The atoms then move, by 7.8 amu^½ Å in mass-weighted distance, and give 0.62 eV to phonons, so the emission peaks at 2.11 eV. Of that relaxation, 0.08 eV is the correction for the cell's size, mostly for the ions' polarisation beyond it. The motion and its forces are only those within the cell. By the forces that set off that motion, the phonons' mean energy is 19 meV, and so the Huang–Rhys factor is 33. That makes the band 0.25 eV wide at half its height in the cold, and 0.43 eV at 300 K. The two states' parabolas cross 1.8 eV up, which is the classical barrier to capture without light. Any error in DD-RSH-CAM's gap passes into these energies. This capture is at the level (0/−1), 2.74 eV above the valence-band top and 0.62 eV below the conduction-band bottom. That isn't among the levels above, since the state at a charge of 0 misses being stable by 0.19 eV where it comes nearest. In that state, with one unpaired electron and 51% of the atoms' spin on one Cd and one Er, it has 4 Te at 2.95 to 3.04 Å and 1 Cd at 3.36 Å, where Mg had 4 Te at 2.78 Å, and lies 0.3 Å off the site, and one Cd atom has moved 1.1 Å towards the defect's site."]}, "run_times": ["HSE06 single point, with a search for lower states, in our DFT code (48 atoms): 847 s on 8 vCPUs (Intel Xeon).", "HSE06 relaxation, with a search for lower states, in our DFT code, 7 runs (48 atoms): 357 to 2,208 s each on 8 vCPUs (AMD EPYC, Intel Xeon).", "HSE06 band edges of the host in our DFT code, 2 runs (8 atoms): 18 to 24 s each on 16 vCPUs (AMD EPYC).", "HSE06 relaxation of the host's own cell in our DFT code (8 atoms): 12 s on 8 vCPUs (Intel Xeon).", "DD-RSH-CAM single point, with a search for lower states, in our DFT code, 2 runs (48 atoms): 436 to 1,442 s each on 8 vCPUs (Intel Xeon).", "DD-RSH-CAM relaxation, with a search for lower states, in our DFT code, 7 runs (48 atoms): 628 to 4,023 s each on 8 vCPUs (Intel Xeon).", "DD-RSH-CAM band edges of the host in our DFT code, 2 runs (8 atoms): 25 to 30 s each on 16 vCPUs (AMD EPYC).", "DD-RSH-CAM relaxation of the host's own cell in our DFT code (8 atoms): 51 s on 8 vCPUs (Intel Xeon).", "HSE06 single point of a reference in our DFT code, 2 runs (2 atoms): 21 to 46 s each on 8 vCPUs (AMD EPYC, Intel Xeon).", "r²SCAN+rVV10 single point, with a search for lower states, in our DFT code, 3 runs (48 atoms): 200 to 354 s each on 8 vCPUs (Intel Xeon).", "r²SCAN+rVV10 single point of a reference in our DFT code, 2 runs (2 atoms): 4 to 5 s each on 8 vCPUs (AMD EPYC).", "G₀W₀ of the host in our DFT code (8 atoms): 13 s on 16 vCPUs (AMD EPYC).", "G₀W₀ of a doped supercell in our DFT code, 2 runs (48 atoms): 822 to 834 s each on 16 vCPUs (Intel Xeon)."]}